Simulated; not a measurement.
{"formula": "Cs2Pb2O3", "space_group": "I2_13", "property": "lattice thermal conductivity", "of": {"temperature_K": 600}, "method": {"name": "the phonons' Boltzmann equation with three-phonon, four-phonon and isotope scattering, and wave-like tunnelling between branches, on forces from r²SCAN+rVV10", "program": "The DFT code, phono3py 4.13 and FourPhonon 1.3, with our own scripts for the force constants", "known_error": "In our tests near 300 K, some in PBEsol, crystals that were too anharmonic for this method or had imaginary modes came out at 0.3 to 4 times the measured value."}, "notes": ["The crystal is taken as perfectly ordered, and any mixing of its elements on one kind of site, as in a solid solution, would usually lower the conductivity, and greatly if their masses differ widely.", "Wavevectors q are in the reciprocal axes of the conventional cell.", "The vibrations are calculated without spin–orbit coupling, which can shift them with such heavy atoms.", "The remaining notes are on the crystal's structure and ground state.", "The gap in r²SCAN+rVV10 is typically 20 to 30% too narrow, by our tests.", "With spin–orbit coupling a gap in r²SCAN+rVV10 is usually too narrow, so it needn't be nearer the real one than the gap without."], "caution": "Some of these results are doubtful; see the notes after them.", "structure": {"cell": {"a": 9.004}, "sites": [["Cs", "8a", 0.0064, 0.0064, 0.0064], ["Pb", "8a", 0.2405, 0.2405, 0.2405], ["O", "12b", 0.2588, 0, 0.25]], "relaxed_in": "r²SCAN+rVV10", "starting_structure": "a calculated one from the Materials Project"}, "values": {"conductivity_W_per_m_K": null}, "ground_state": {"method": "r²SCAN+rVV10", "program": "dft", "energy_above_hull_meV_per_atom": 0, "magnetic_order": "none"}, "notes_on_the_results": {"notes": ["The conductivity isn't settled, since in displacements as large as thermal motion's at 600 K the cubic forces are 34.4% of the harmonic ones, and we trust force constants of the lattice at rest only up to 30%. The fitted force constants give no imaginary phonon.", "Its phonons' widths are on average 12.4% of their frequencies, where we trust this perturbation theory only up to 8%. Without four-phonon scattering, whose calculated rates are unsure once they are so high, the mean width would be 8.1%. The solution itself came to 0.62 W/(m K), as a mean over directions. That and the figures below may be far off, and count as no values. In our tests, crystals that were too anharmonic mostly came out at 0.4 to 0.9 times their measured conductivities, but CuI at 4 times. The force constants were fitted to the forces in 86 randomly displaced supercells, with Born charges found by perturbation theory with r²SCAN.", "The heat capacity is 1.55 MJ/(m³ K). In displacements as large as classical thermal motion's, the cubic forces are 34% of the harmonic ones. The strongest bonds set that figure, which says little of a loosely held atom. Over all the modes, most of which carry little heat, the phonons' widths are on average 12.4% of their frequencies, and would be 8.1% without four-phonon scattering. Four-phonon collisions make 24% of the scattering of those that carry the heat.", "Half of the heat is carried by phonons below 20 cm⁻¹, and nine tenths below 51, in a spectrum that reaches 624 and whose widest gap runs from 263 to 446. Half is carried by free paths of over 12 nm, in modes that hold 0.81% of the heat capacity. Half is carried by phonons that are faster than 1.4 km/s, and half by those that live longer than 8.3 ps. These medians follow whichever modes still carry the heat, so more scattering can raise them.", "By frequency, in steps of 20 cm⁻¹ from zero, the shares of the heat are 52, 35, 3, 2, 0, 0, 1, 1 and 1%, with 4% above 180. By branch, counted from the lowest at each wavevector, the first 6 carry 36, 25, 26, 1, 1 and 1%, and the other 36 together 10%.", "These are the 8 modes with the largest shares of the heat on this mesh of 729 wavevectors, each with its number of equivalent wavevectors, its frequency, speed and lifetime, and their joint share: branch 3 at q = (1/9, 1/9, 0), ×12, 15 cm⁻¹, 2.4 km/s, 20 ps, 10.0%; branch 2 at q = (1/9, 1/9, 0), ×12, 9 cm⁻¹, 1.5 km/s, 28 ps, 5.7%; branch 3 at q = (2/9, 1/9, 1/9), ×24, 24 cm⁻¹, 2.1 km/s, 8.4 ps, 5.1%; branch 1 at q = (1/9, 1/9, 0), ×12, 4 cm⁻¹, 0.81 km/s, 88 ps, 4.9%; branch 2 at q = (2/9, 1/9, 1/9), ×24, 14 cm⁻¹, 1.5 km/s, 14 ps, 3.9%; branch 1 at q = (2/9, 1/9, 1/9), ×24, 11 cm⁻¹, 1.2 km/s, 21 ps, 3.7%; branch 3 at q = (2/9, 0, 0), ×6, 17 cm⁻¹, 2.0 km/s, 19 ps, 2.7%; branch 1 at q = (1/3, 1/9, 0), ×12, 16 cm⁻¹, 1.8 km/s, 12 ps, 2.2%. The modes nearest Γ also stand for the longer waves that the mesh misses, so their shares, and those of the lowest frequencies, depend on the mesh. The four-phonon rates are sampled at random, so the lifetime and share of a mode that is scattered mostly that way can be far off.", "It would be 20% higher without four-phonon scattering, the same with one isotope of each element, and the same by relaxation times, which treat every collision as resisting the flow. Tunnelling between modes gives 38% of it, or 0.24 W/(m K), which is left out of the shares of the heat above. Our own correction for the longest sound waves, which phono3py's mesh samples poorly, gives 8% of the conductivity. In grains of 100 nm, whose walls scatter every phonon, it is 0.56 W/(m K), or 90% as much. That includes 0.24 W/(m K) of tunnelling, which was calculated again with the walls' scattering added to the modes' widths. Of the heat in those grains, tunnelling aside, half is carried below 21 cm⁻¹ and nine tenths below 70, and the lowest three branches carry 85%. Tunnelling isn't calculated again for the mean values without four-phonon scattering and with one isotope of each element, but is held at 0.24 W/(m K).", "By the fitted force constants, the lowest optical mode at Γ is 54 cm⁻¹, with 72% of its kinetic energy on Pb and 18% on Cs; and the lowest mode of the waves that double the cell, at N, is 19 cm⁻¹, moving the atoms mostly across the wavevector, with 60% of its kinetic energy on Pb and 33% on Cs. Under 40 cm⁻¹ the fit can be off by tens of cm⁻¹, and can hide a weak instability. A mode can be low because its atoms are heavy, so these shares needn't show which atom is held most loosely.", "At 600 K its phonons are strongly damped. Heat then also shifts their frequencies, which is left out, and can change the value by a third or more.", "A separate calculation of its harmonic spectrum, by frozen waves, found no imaginary mode at its own wavevectors."]}, "run_times": {"this_property": ["Drawing of randomly displaced supercells: 1 s on 4 vCPUs (AMD EPYC).", "r²SCAN+rVV10 single point, 78 runs: from 7 s (70 atoms, 2 k-points) to 69 s (70 atoms, 2×2×2 k-mesh) on 16 vCPUs, summing to 24 min.", "r²SCAN+rVV10 single point, 12 runs: from 13 s (42 atoms, 2 k-points) to 33 s (70 atoms, 1 k-point) on 4 vCPUs (Intel Xeon), summing to 4.1 min.", "r²SCAN DFPT permittivity and Born charges with their ground state (14 atoms, 4×4×4 k-mesh, further k-points of its own for the field's response): 37 s on 16 vCPUs (Intel Xeon).", "phono3py and FourPhonon, phonon Boltzmann transport with three-phonon scattering and randomly sampled four-phonon processes, after a fit of force constants to given forces (14 atoms, 729 three-phonon q-points): 3.1 min on 16 vCPUs (AMD EPYC).", "Together these used 7.6 vCPU-hours."]}}